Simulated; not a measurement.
{"formula": "HfZr", "space_group": "C2/m", "property": "relaxed structure and formation energy", "method": {"name": "r²SCAN", "program": "dft", "known_error": "On alloys and other crystals with few anions or none in our tests, it missed measured formation enthalpies by 0.05 eV per atom and volumes by 1.5% on average. Its competing phases and elements may have used any of our builds. Put on one zero, their energies agreed within 0.13 meV per atom in nine of ten, but about one magnetic run in fifty ended in another state."}, "notes": ["A learned potential took the relaxation's first steps, and DFT finished it. No distortion of lower symmetry was looked for, except any that an order of spins or orbitals brings, so the crystal may be unstable against one.", "The values with spin–orbit coupling rest on a further run, with no atom moved. All the others leave it out.", "The hull is built from a list of measured and predicted phases of these elements, in the same method. Most of those were relaxed by a learned potential and then loosely by DFT, which in a few left the potential's cell as it was.", "In our tests the cohesive energies of 22 transition metals missed by 0.4 eV per atom on average, and a compound carries its elements' errors in proportion.", "The states at the Fermi level are averaged over about 0.1 eV.", "The formation energy is relative to hcp Hf and ω-Zr (lower in r²SCAN than its usual form)."], "caution": "Some of these results are doubtful; see the notes after them.", "values": {"formation_energy_eV_per_atom": 0.012, "energy_above_hull_meV_per_atom": 35, "cohesive_energy_eV_per_atom": 6.01, "band_gap_eV": 0.0, "states_at_fermi_level_per_eV_per_atom": 0.7, "unenhanced_sommerfeld_coefficient_mJ_per_K2_per_mol_of_atoms": 1.65, "density_g_per_cm3": 9.77, "volume_Å3_per_atom": 22.93, "magnetic_order": "none", "formation_energy_with_spin_orbit_eV_per_atom": 0.011, "band_gap_with_spin_orbit_eV": 0.0, "states_at_fermi_level_with_spin_orbit_per_eV_per_atom": 0.72, "dimensions_of_bonding": 3, "is_polar": false, "nearest_neighbours_Å": {"Zr–Zr": 3.13, "Hf–Hf": 3.14}, "neighbours": {"Hf": "5 Hf (2 at 3.14, 1 at 3.16 and 2 at 3.22 Å) and 7 Zr (3 at 3.16, 2 at 3.21 and 2 at 3.24 Å) [anticuboctahedron]", "Zr": "5 Zr (1 at 3.13, 2 at 3.17 and 2 at 3.22 Å) and 7 Hf (3 at 3.16, 2 at 3.21 and 2 at 3.24 Å) [anticuboctahedron]"}, "lowest_mixture_of_other_formulas": [{"formula": "HfZr2", "space_group": "P6/mmm", "share_of_atoms": 0.75, "formation_energy_eV_per_atom": -0.03, "structure_is_from": "OQMD"}, {"formula": "Hf", "share_of_atoms": 0.25}], "energy_above_that_mixture_meV_per_atom": 35}, "structure": {"cell": {"a": 11.612, "b": 3.22, "c": 5.588, "beta": 118.6}, "sites": [["Hf", "4i", 0.1262, 0, 0.4611], ["Zr", "4i", 0.3764, 0, 0.0436]], "relaxed_in": "r²SCAN", "before_relaxation": {"source": "a calculated one from the Alexandria database", "space_group": "C2/m", "cell": {"a": 11.626, "b": 3.219, "c": 5.569, "beta": 118.51}, "sites": [["Hf", "4i", 0.1261, 0, 0.46], ["Zr", "4i", 0.3761, 0, 0.0438]]}}, "notes_on_the_results": {"notes": ["Another structure of this formula, one from the Materials Project in space group P-6m2, lies 4 meV per atom below the crystal, which counts as a tie, and has nearly the same volume.", "No lower state came from starting with parallel or opposed spins."]}, "run_times": {"relaxation_and_ground_state": ["The learned potential PET-MAD, first guess at the structure, which DFT may not use (4 atoms): 12 s on 4 vCPUs (Intel Xeon).", "r²SCAN single point, 9 runs (4 atoms): from 11 s (384 k-points, light settings) to 26 s (384 k-points, spin-polarised, light settings) on 4 vCPUs (Intel Xeon), summing to 2.2 min.", "r²SCAN single point, 4 runs (8 atoms, spin-polarised, light settings): from 5 s (216 k-points) to 21 s (200 k-points) on 16 vCPUs, summing to 56 s.", "r²SCAN relaxation, 2 runs (4 atoms, 5 steps): 7 s (432 k-points) and 32 s (2,304 k-points) on 16 vCPUs.", "r²SCAN single point with band energies (4 atoms, 480 k-points, bands at 614 k-points): 8 s on 16 vCPUs (Intel Xeon).", "r²SCAN single point with density of states (4 atoms, 1,800 k-points): 10 s on 16 vCPUs (AMD EPYC).", "r²SCAN+SOC single point with density of states (4 atoms, 1,800 k-points): 28 s on 16 vCPUs (AMD EPYC).", "Together these used 47 vCPU-minutes."]}}